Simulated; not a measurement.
{"formula": "V4Sn2CN", "space_group": "P-3m1", "property": "altermagnetism and spin splitting", "method": {"name": "r²SCAN", "program": "dft", "known_error": "Its classing of a given order agreed with a second analysis for all 137 antiferromagnets in our tests, so it is as sure as the calculated order and structure."}, "notes": ["In the calculated order, spins are opposed in all of the V2–V2 pairs at 2.63 Å and in all of the V1–V1 pairs at 2.68 Å. An element's sites are numbered as they come in the structure. The real crystal's pattern can be another.", "The values leave out spin–orbit coupling.", "The remaining notes are on the crystal's structure and ground state.", "r²SCAN can give a metal moments that are too large, or that the real one lacks, and can choose the wrong order."], "structure": {"cell": {"a": 3.12, "c": 12.949}, "sites": [["V", "2d", "1/3", "2/3", 0.0766], ["V", "2d", "1/3", "2/3", 0.4261], ["Sn", "2d", "1/3", "2/3", 0.7503], ["C", "1a", 0, 0, 0], ["N", "1b", 0, 0, 0.5]], "relaxed_in": "r²SCAN", "starting_structure": "a calculated one from the Open Quantum Materials Database"}, "values": {"is_altermagnet": false, "largest_spin_moment_within_a_sphere_μB": 1.23}, "ground_state": {"method": "r²SCAN", "program": "dft", "energy_above_hull_meV_per_atom": 85, "magnetic_order": "antiferromagnetic"}, "notes_on_the_results": {"notes": ["It isn't an altermagnet, since an inversion takes one spin's atoms to the other's, which makes the two spins' bands the same at every k-point. None of the orders that were searched is one."]}}